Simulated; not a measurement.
{"formula": "CrF5", "space_group": "Pbcm", "property": "effective masses", "method": {"name": "r²SCAN+U+rVV10 without spin–orbit coupling or phonons, as the bare bands' conductivity masses, averaged over each edge's carriers at 300 K", "program": "The DFT code and BoltzTraP2 26.3.1"}, "notes": ["A carrier's mass is the harmonic mean over directions.", "The distance to the next band is the least at one k-point, among the states within 0.1 eV of the edge.", "The moments are held in their order, which a real crystal may have lost at 300 K. Another order, even of nearly the same energy, can halve or double a heavy mass.", "Values are capped at 50 mₑ. A heavier mass is only rough, and the interpolation's noise can make it far too light.", "These masses can depend strongly on the U, and with the same U two codes differed by a quarter in one of our tests. Real carriers in such a crystal may hop as small polarons, which are left out.", "Coordinates of k are in the reciprocal axes of the conventional cell.", "The remaining notes are on the crystal's structure and ground state.", "In our tests on five chlorides and bromides, the gap in r²SCAN with a U was up to 1.5 eV too narrow. We have tested no fluoride, whose gap may be several eV too narrow.", "r²SCAN+U+rVV10 can choose the wrong magnetic order, or give one to a crystal that really has none."], "caution": "Some of these results are doubtful; see the notes after them.", "values": {"electron_mass_mₑ": "over 50", "electron_masses_by_direction_mₑ": {"along b": "over 50", "along c": "over 50", "along a": "over 50"}, "electron_density_of_states_mass_mₑ": 26, "effective_density_of_conduction_states_at_300_K_per_cm3": 3.4e+21, "conduction_bottom_at": "zone-boundary point k = (0, 0, 0.5)", "distance_to_the_next_conduction_band_of_its_spin_eV": 0.0, "hole_mass_mₑ": 14, "hole_masses_by_direction_mₑ": {"along c": 5.1, "along b": "over 50", "along a": "over 50"}, "hole_density_of_states_mass_mₑ": 21, "effective_density_of_valence_states_at_300_K_per_cm3": 2.4e+21, "valence_top_at": "near k = (0.46, 0.38, 0.5)", "distance_to_the_next_valence_band_of_its_spin_eV": 0.0}, "structure": {"cell": {"a": 7.473, "b": 7.51, "c": 5.499}, "sites": [["Cr", "4d", 0.2409, 0.0886, 0.25], ["F", "4c", 0.1511, 0.25, 0], ["F", "4d", 0.0243, 0.0217, 0.25], ["F", "4d", 0.4196, 0.2277, 0.25], ["F", "8e", 0.3141, 0.5506, 0.5253]], "relaxed_in": "r²SCAN+U+rVV10 (U = 1 eV on Cr)", "starting_structure": "a calculated one from the Materials Project"}, "ground_state": {"method": "r²SCAN+U+rVV10", "program": "dft", "energy_above_hull_meV_per_atom": 0, "magnetic_order": "antiferromagnetic"}, "notes_on_the_results": {"notes": ["Electrons, whose edge lies at the zone-boundary point k = (0, 0, 0.5): 52 mₑ along b, 53 along c and 110 along a, with a harmonic mean of 64. Their density-of-states mass, with all bands and valleys, is 26.3 mₑ. At the edge's own wavevector, the next band of its spin lies 0.07 eV higher. Among the states within 0.1 eV of the edge, that vertical distance falls to zero.", "Holes, whose edge lies at a point near k = (0.46, 0.38, 0.5): 5.06 mₑ along c, 82 along b and 630 along a, with a harmonic mean of 14.2. Their density-of-states mass, with all bands and valleys, is 20.6 mₑ. At the edge's own wavevector, the next band of its spin lies 0.01 eV lower. Among the states within 0.1 eV of the edge, that vertical distance falls to zero.", "The gap of these bands, 1.07 eV, is well under HSE06's, 3.11, but HSE06 can overstate the gaps of such compounds, so either may be the nearer."], "on_the_method": {"known_error": "We have no test on magnets or on bands as narrow as its electrons' and holes', whose masses depend strongly on the functional and the U, and whose real carriers often hop as small polarons."}}, "run_times": {"this_property": ["r²SCAN+U+rVV10 single point with band energies, 5 runs (24 atoms, 128 k-points, spin-polarised): from 67 s (bands at 147 k-points) to 2.4 min (bands at 320 k-points) on 16 vCPUs, summing to 8.4 min.", "BoltzTraP2, band interpolation and Boltzmann transport (24 atoms, 12 bands, 154 irreducible k-points): 5 s on 4 vCPUs (AMD EPYC).", "Together these used 2.2 vCPU-hours."]}}